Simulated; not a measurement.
{"material": "amorphous SiO₂/largely crystalline HfO₂ with an oxide layer of 50% Nb and 50% Tl", "family": "dipole layers between amorphous silica and largely crystalline hafnia", "design": {"dopant": "Nb", "codopant": "Tl", "share": 50}, "added_cations_1e14_per_cm2": {"Nb": 3.63, "Tl": 3.63}, "method": "Learned potentials made this structure. NEP89 quenched the two films, and PET-MAD relaxed them, and then, with every mass set to 25 u, melted the middle of the stack at 5000 K, held it at 3200 K for 4.5 ps, cooled it to 1400 K in 9 ps and then to 100 K, and relaxed it. r²SCAN at 500 eV (PAW, Γ point, dipole correction) then relaxed it for up to 12 steps, towards 0.12 eV/Å. Atoms tagged 0 stayed where the potentials put them, and those tagged 2 moved as one body. The undoped stacks' and crystalline oxides' values were calculated beforehand in the DFT code, with the same PAW files. A threshold shift is the vacuum step of a blank, which is the same stack with a layer of HfO₂, less this stack's.", "check_against_measurements": "This method missed its check: for six elements, differences between mean shifts were 0.32 V off, where 0.25 was allowed and predicting no change gives 0.44. That supports a large change's direction, and not its size. The other quantities are unchecked. No measured shift was compared for Nb. No measured shift was compared for Tl.", "limits": "There is no silicon channel, gate metal or fixed charge, and the layer was put at the interface by hand. The potentials have no explicit long-range electrostatics. PET-MAD's energies favour large dipoles more than r²SCAN's do, so it probably exaggerates differences between layers. The slab's free faces can set its gap. The melt's height is fixed by an assumed volume for each oxide, which the added thickness mostly repeats.", "note": "This is one small glass. Its step scatters from glass to glass by 0.6 to 1.2 V, depending on the layer, so only the mean of many is a prediction. A state's shares are as the DFT code divides it among the atoms, and another division would give other shares.", "zero_of_the_shifts": "The blank only adds HfO₂ to HfO₂, which should shift nothing, yet its vacuum step lies 0.26 ± 0.05 V from that of the stack with no layer, for an unknown cause. So the zero of these shifts is unsure by about that much, and those from the blank were mostly more negative than the measured ones.", "threshold_shift_of_all_cells_V": {"mean": -0.577, "standard_error": 0.077, "cells": 125, "mean_from_the_stack_with_no_layer": -0.313}, "r2SCAN": {"vacuum_step_hafnia_less_silica_eV": 0.239, "slab_gap_eV": 3.263, "highest_filled_state_shares": {"Si": 0.0, "O": 0.95, "Hf": 0.05, "Tl": 0.0, "Nb": 0.0}, "lowest_empty_state_shares": {"Si": 0.01, "O": 0.36, "Hf": 0.05, "Tl": 0.13, "Nb": 0.45}, "threshold_shift_V": -2.321, "largest_force_left_eV_per_angstrom": 0.161, "dopants": {"Nb": {"effective_coordination_number": 4.24, "oxygen_bond_angstrom": 1.888, "share_of_its_oxygens_on_Si": 0.19, "share_of_its_oxygens_on_Hf": 0.81}, "Tl": {"effective_coordination_number": 3.55, "oxygen_bond_angstrom": 2.596, "share_of_its_oxygens_on_Si": 0.79, "share_of_its_oxygens_on_Hf": 0.36}}, "Si_O_Si_bridges": 43, "oxygens_on_one_Si": 10, "O_O_bonds": 0}, "structure_from_the_learned_potentials": {"cell_angstrom": [10.5, 10.5, 30.0], "elements": "Si Si Si O O Si O Si O O O O O Si O Si O Si O O O Si O O Si O O O O O Si Si Si O Si Si O Si O O O O Si O Si O O O O O Si Si O O O Si Si O O O Si O O Si O O O O O O O O Hf O O O Hf O O O O O O O O O O O Hf Hf O O O O Hf O Hf Hf Hf Hf Hf O O O O Hf O Hf O Hf Hf O O O O Hf O O Hf O Hf Hf Hf O O Hf Hf O Hf Hf O O O O Hf O O O O O O O O O O O Tl Nb O O Nb Tl O O O Nb O Nb O Tl O O Tl O", "tags": "10000010011110101010001000001111110011000001101000111111111011110110100012221221221222211111122111212121121212221121112221122111221221211122122111111111111111111111", "positions_angstrom": [[4.629, 7.959, 11.604], [4.351, 6.326, 9.067], [2.448, 8.462, 8.218], [2.838, 4.144, 6.378], [7.627, 9.33, 5.52], [5.653, 1.527, 7.967], [5.006, 0.938, 9.324], [7.677, 0.293, 6.215], [6.146, 0.677, 6.648], [9.839, 4.445, 11.824], [0.153, 10.081, 11.456], [4.039, 6.703, 10.695], [3.784, 8.541, 12.894], [7.079, 5.138, 6.32], [9.574, 8.88, 9.462], [1.261, 4.443, 6.628], [1.496, 3.767, 13.126], [0.442, 7.311, 6.569], [4.772, 9.304, 10.719], [1.574, 8.473, 6.835], [0.241, 3.421, 5.827], [9.214, 2.897, 6.143], [1.534, 8.334, 9.531], [8.537, 1.519, 5.484], [8.112, 7.9, 6.15], [5.745, 7.101, 8.909], [7.882, 7.853, 7.771], [10.353, 6.924, 8.02], [2.714, 0.526, 10.729], [8.922, 0.957, 9.983], [0.089, 7.62, 9.456], [0.116, 3.192, 12.52], [7.693, 7.644, 11.595], [8.71, 6.861, 12.597], [7.291, 6.694, 8.76], [4.309, 4.074, 7.056], [3.437, 2.642, 15.27], [9.288, 9.978, 10.577], [3.362, 9.729, 8.566], [4.557, 2.524, 7.369], [8.149, 4.062, 5.759], [8.451, 0.153, 7.632], [8.473, 1.536, 8.501], [8.818, 9.031, 18.179], [3.944, 10.39, 9.887], [7.405, 5.312, 7.912], [0.07, 6.706, 10.776], [3.285, 7.091, 8.132], [7.002, 2.208, 8.571], [9.685, 7.836, 5.716], [3.036, 9.618, 13.885], [10.06, 6.033, 12.141], [7.914, 6.772, 10.229], [0.712, 3.104, 18.35], [0.707, 2.024, 11.56], [1.91, 8.282, 16.41], [4.016, 1.296, 15.948], [9.543, 2.618, 13.608], [4.004, 0.052, 14.81], [4.376, 4.826, 8.491], [1.541, 5.046, 14.144], [6.155, 7.597, 12.055], [3.104, 5.448, 14.248], [1.416, 0.569, 11.702], [0.984, 4.418, 8.248], [0.604, 6.179, 13.387], [2.029, 0.15, 13.128], [9.368, 2.627, 7.741], [8.124, 9.24, 11.491], [7.318, 6.586, 5.586], [1.026, 5.926, 5.99], [5.529, 4.662, 6.131], [6.225, 9.844, 20.419], [3.758, 6.409, 22.694], [6.246, 1.163, 24.453], [3.758, 9.909, 22.695], [3.768, 4.92, 19.362], [6.288, 6.41, 22.496], [1.041, 6.405, 22.517], [5.09, 4.602, 20.949], [6.245, 4.661, 24.45], [3.446, 1.155, 24.514], [5.389, 1.203, 20.793], [8.685, 8.157, 24.516], [1.0, 4.656, 24.473], [6.246, 8.166, 24.446], [9.015, 2.902, 22.701], [5.717, 4.739, 16.251], [9.53, 9.816, 20.104], [4.116, 8.124, 18.798], [0.583, 10.24, 18.897], [10.201, 4.676, 20.885], [4.909, 7.552, 16.925], [6.287, 9.916, 22.492], [2.297, 6.406, 24.096], [0.518, 1.825, 15.95], [0.876, 6.295, 20.349], [4.097, 5.905, 15.966], [10.133, 1.154, 22.996], [6.275, 2.968, 20.261], [7.538, 9.907, 24.081], [8.577, 3.923, 16.446], [1.042, 9.907, 22.515], [8.599, 7.351, 15.6], [2.68, 6.835, 19.475], [2.297, 2.905, 24.096], [6.806, 9.397, 15.934], [10.13, 4.654, 22.999], [5.23, 6.341, 19.025], [7.538, 6.407, 24.083], [2.297, 9.906, 24.097], [9.015, 9.905, 22.699], [10.395, 8.093, 20.84], [2.129, 4.519, 20.386], [6.29, 2.905, 22.493], [0.716, 2.94, 20.334], [2.378, 6.787, 16.511], [2.366, 1.752, 20.019], [7.538, 2.904, 24.082], [3.445, 8.156, 24.512], [4.876, 4.659, 22.977], [1.87, 3.206, 16.777], [6.665, 6.537, 20.439], [1.042, 2.901, 22.514], [3.761, 2.908, 22.697], [6.987, 4.347, 17.69], [7.024, 0.477, 17.551], [5.654, 9.698, 18.476], [4.876, 8.16, 22.975], [4.878, 1.159, 22.976], [10.334, 6.38, 18.577], [1.001, 8.158, 24.473], [8.684, 4.654, 24.514], [7.788, 0.3, 19.616], [10.131, 8.157, 22.998], [7.258, 2.377, 18.372], [2.754, 9.149, 17.485], [10.103, 1.205, 20.861], [1.002, 1.158, 24.473], [8.688, 1.153, 24.515], [7.418, 4.738, 19.752], [9.015, 6.406, 22.704], [3.444, 4.658, 24.511], [5.538, 1.303, 16.439], [2.103, 8.782, 14.866], [2.963, 1.288, 17.238], [1.447, 2.234, 8.643], [9.403, 2.527, 15.542], [8.315, 1.107, 15.976], [3.197, 4.599, 17.398], [2.331, 0.303, 18.898], [4.898, 3.704, 13.589], [5.124, 8.093, 20.787], [5.682, 6.821, 14.646], [7.681, 8.266, 20.466], [9.338, 7.442, 17.445], [5.152, 3.538, 18.731], [6.664, 7.545, 15.985], [0.315, 8.386, 16.562], [9.801, 9.235, 14.405], [3.343, 9.69, 19.9], [7.514, 6.511, 17.638], [6.624, 0.314, 13.943], [0.885, 4.481, 15.514]]}, "structure_after_r2SCAN": {"cell_angstrom": [10.5, 10.5, 30.0], "elements": "Si Si Si O O Si O Si O O O O O Si O Si O Si O O O Si O O Si O O O O O Si Si Si O Si Si O Si O O O O Si O Si O O O O O Si Si O O O Si Si O O O Si O O Si O O O O O O O O Hf O O O Hf O O O O O O O O O O O Hf Hf O O O O Hf O Hf Hf Hf Hf Hf O O O O Hf O Hf O Hf Hf O O O O Hf O O Hf O Hf Hf Hf O O Hf Hf O Hf Hf O O O O Hf O O O O O O O O O O O Tl Nb O O Nb Tl O O O Nb O Nb O Tl O O Tl O", "tags": "10000010011110101010001000001111110011000001101000111111111011110110100012221221221222211111122111212121121212221121112221122111221221211122122111111111111111111111", "positions_angstrom": [[4.642, 7.911, 11.634], [4.351, 6.326, 9.067], [2.448, 8.462, 8.218], [2.838, 4.144, 6.378], [7.627, 9.33, 5.52], [5.653, 1.527, 7.967], [5.03, 0.906, 9.321], [7.677, 0.293, 6.215], [6.146, 0.677, 6.648], [9.872, 4.367, 11.877], [0.182, 10.038, 11.471], [4.048, 6.675, 10.692], [3.768, 8.429, 12.927], [7.079, 5.138, 6.32], [9.605, 8.85, 9.474], [1.261, 4.443, 6.628], [1.506, 3.613, 13.176], [0.442, 7.311, 6.569], [4.741, 9.275, 10.754], [1.574, 8.473, 6.835], [0.241, 3.421, 5.827], [9.214, 2.897, 6.143], [1.551, 8.305, 9.538], [8.537, 1.519, 5.484], [8.112, 7.9, 6.15], [5.745, 7.101, 8.909], [7.882, 7.853, 7.771], [10.353, 6.924, 8.02], [2.716, 0.543, 10.682], [8.94, 0.922, 9.966], [0.109, 7.578, 9.481], [0.111, 3.086, 12.567], [7.734, 7.587, 11.609], [8.768, 6.787, 12.593], [7.291, 6.694, 8.76], [4.309, 4.074, 7.056], [3.782, 2.461, 15.395], [9.311, 9.943, 10.595], [3.362, 9.729, 8.566], [4.557, 2.524, 7.369], [8.149, 4.062, 5.759], [8.451, 0.153, 7.632], [8.473, 1.536, 8.501], [9.024, 8.85, 18.226], [3.957, 10.366, 9.894], [7.405, 5.312, 7.912], [0.117, 6.637, 10.79], [3.285, 7.091, 8.132], [7.002, 2.208, 8.571], [9.685, 7.836, 5.716], [3.07, 9.562, 13.909], [10.138, 5.952, 12.18], [7.935, 6.742, 10.218], [1.033, 2.774, 18.396], [0.72, 1.975, 11.537], [2.069, 8.027, 16.34], [4.276, 1.048, 16.035], [9.576, 2.438, 13.632], [4.132, -0.086, 14.792], [4.376, 4.826, 8.491], [1.695, 4.923, 14.183], [6.183, 7.558, 12.044], [3.316, 5.065, 14.073], [1.444, 0.526, 11.699], [0.984, 4.418, 8.248], [0.725, 6.051, 13.405], [2.15, 0.141, 13.09], [9.368, 2.627, 7.741], [8.16, 9.182, 11.494], [7.318, 6.586, 5.586], [1.026, 5.926, 5.99], [5.529, 4.662, 6.131], [6.371, 9.503, 20.494], [3.991, 6.041, 22.754], [6.479, 0.795, 24.513], [3.992, 9.541, 22.755], [4.012, 4.594, 19.385], [6.521, 6.042, 22.556], [1.274, 6.037, 22.577], [5.247, 4.166, 20.988], [6.478, 4.293, 24.51], [3.679, 0.788, 24.574], [5.548, 0.848, 20.862], [8.918, 7.789, 24.576], [1.233, 4.288, 24.533], [6.478, 7.798, 24.506], [9.248, 2.534, 22.761], [6.154, 4.747, 16.374], [9.739, 9.481, 20.21], [4.357, 7.754, 18.806], [0.851, 9.854, 19.015], [10.445, 4.322, 20.93], [5.052, 7.126, 16.948], [6.52, 9.548, 22.552], [2.53, 6.039, 24.156], [0.746, 1.646, 15.883], [1.118, 5.95, 20.42], [4.332, 5.522, 15.836], [10.366, 0.786, 23.056], [6.461, 2.58, 20.323], [7.771, 9.54, 24.141], [8.836, 3.548, 16.586], [1.275, 9.54, 22.575], [8.796, 6.783, 15.802], [2.895, 6.496, 19.463], [2.53, 2.537, 24.156], [7.107, 8.895, 16.064], [10.363, 4.286, 23.059], [5.47, 5.992, 19.115], [7.771, 6.039, 24.143], [2.53, 9.539, 24.157], [9.248, 9.537, 22.759], [10.619, 7.738, 20.902], [2.37, 4.184, 20.421], [6.523, 2.538, 22.553], [0.972, 2.594, 20.403], [2.635, 6.602, 15.947], [2.601, 1.373, 20.084], [7.771, 2.536, 24.142], [3.678, 7.789, 24.572], [5.11, 4.291, 23.037], [2.086, 2.976, 16.784], [6.934, 6.225, 20.488], [1.275, 2.533, 22.574], [3.994, 2.54, 22.757], [7.241, 4.019, 17.847], [7.34, 0.033, 17.68], [5.958, 9.264, 18.516], [5.108, 7.792, 23.035], [5.111, 0.791, 23.036], [10.558, 6.067, 18.663], [1.234, 7.79, 24.533], [8.917, 4.286, 24.574], [7.969, -0.015, 19.784], [10.364, 7.789, 23.058], [7.461, 1.991, 18.444], [2.94, 8.739, 17.504], [10.337, 0.869, 20.914], [1.235, 0.79, 24.533], [8.921, 0.785, 24.575], [7.629, 4.34, 19.891], [9.248, 6.038, 22.764], [3.677, 4.29, 24.571], [5.79, 0.847, 16.506], [2.054, 8.892, 14.932], [3.164, 0.99, 17.262], [1.415, 2.22, 8.652], [9.555, 2.197, 15.58], [8.566, 0.72, 16.049], [3.424, 4.413, 17.374], [2.574, -0.038, 18.933], [4.136, 2.971, 12.995], [5.359, 7.713, 20.854], [5.885, 6.549, 14.615], [7.922, 7.949, 20.543], [9.497, 7.136, 17.619], [5.406, 3.231, 18.709], [6.848, 7.036, 16.073], [0.492, 7.969, 16.634], [9.815, 8.864, 14.59], [3.718, 9.4, 19.869], [7.756, 6.244, 17.976], [6.751, -0.07, 14.158], [1.138, 4.332, 15.577]]}, "run_times": ["melt and quench of 2 cells with the learned potential PET-MAD, 64 runs (164 atoms): 2,164 to 11,485 s each on 4 vCPUs (AMD EPYC, Intel Xeon).", "r²SCAN relaxation, 126 runs (164 atoms): 118 to 1,470 s each on 16 vCPUs (AMD EPYC, Intel Xeon).", "HSE06 single point, 4 runs (164 atoms): 446 to 1,003 s each on 16 vCPUs (AMD EPYC, Intel Xeon)."]}